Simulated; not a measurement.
{"formula": "IrSe2F", "space_group": "P3m1", "property": "electric field gradients and quadrupole couplings", "method": {"name": "r²SCAN+rVV10", "program": "dft", "known_error": "These runs use's own PAW data, which differ from the ground state's."}, "notes": ["The gradients are for atoms at rest. Vzz is the tensor's principal value of largest size. A coupling is the size of eQVzz/h, for the isotope's tabulated quadrupole moment Q (Stone, IAEA, INDC(NDS)-0833, 2021). A site's number counts its element's sites in the structure's order.", "Spin–orbit coupling is left out, which can move the gradients at and beside Ir. In our tests it moved some heavy elements' by next to nothing, and Bi's in Bi₂Se₃ by over half.", "The remaining notes are on the crystal's structure and ground state.", "In our tests on compounds of Rh, Ir, Pd, Pt or Au with oxygen or a halogen, the gap in r²SCAN+rVV10 was typically 30 to 50% narrower than HSE06's, which may itself be too wide.", "With spin–orbit coupling a gap in r²SCAN+rVV10 is usually too narrow, so it needn't be nearer the real one than the gap without."], "values": {"sites": {"Ir": {"Vzz_1e21_V_per_m2": 18.2, "asymmetry": 0.0, "Vzz_axis": "along c", "isotope": "191Ir", "quadrupole_coupling_size_MHz": 358, "highest_NQR_line_MHz": 179}, "Se1": {"Vzz_1e21_V_per_m2": 60.0, "asymmetry": 0.0}, "Se2": {"Vzz_1e21_V_per_m2": -10.2, "asymmetry": 0.0}, "F": {"Vzz_1e21_V_per_m2": 23.1, "asymmetry": 0.0}}}, "structure": {"cell": {"a": 3.787, "c": 6.425}, "sites": [["Ir", "1a", 0, 0, 0], ["Se", "1b", "1/3", "2/3", 0.1526], ["Se", "1c", "2/3", "1/3", 0.791], ["F", "1b", "1/3", "2/3", 0.4328]], "relaxed_in": "r²SCAN+rVV10", "starting_structure": "a calculated one from the Alexandria database"}, "ground_state": {"method": "r²SCAN+rVV10", "program": "dft", "energy_above_hull_meV_per_atom": 139, "magnetic_order": "none"}, "notes_on_the_results": {"notes": ["By Löwdin's projections in the DFT code, Ir's d orbitals hold 7.93 electrons, and dxy + dx²−y² − (dxz + dyz)/2 − dz² is −0.03, with z along the axis of Vzz. These counts move charge from anions to cations, so they compare only between sites with like neighbours, and to about 0.03 electron. A positive imbalance makes Vzz more positive, but uneven p orbitals, which aren't counted, often outweigh it.", "The gradient at Ir is less sure than the known error says."]}, "run_times": {"this_property": ["r²SCAN+rVV10 single point with electric field gradients (4 atoms, 576 k-points): 15 s on 4 vCPUs (Intel Xeon).", "r²SCAN+rVV10 single point (4 atoms, 576 k-points): 12 s on 4 vCPUs (AMD EPYC).", "Together these used 1.8 vCPU-minutes."]}}